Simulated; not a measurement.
{"formula": "OsGe2", "space_group": "C2/m", "property": "relaxed structure and ground state", "method": {"name": "PBE", "program": "dft", "in_general": "The crystal is relaxed with density functional theory in a plane-wave PAW code, using PBE, a GGA functional, with spin. DFT starts from a learned potential's guess (PET-MAD or PET-OMat) where that lies near the starting structure, and from the starting structure too where the guess goes far. A few collinear magnetic orders are tried wherever a moment survives, and the relaxation keeps the starting symmetry unless such an order lowers it. All this is at 0 K, for perfectly ordered crystals, without zero-point energy, spin–orbit coupling, a Hubbard U or long-range dispersion forces."}, "structure": {"cell": {"a": 9.092, "b": 3.132, "c": 7.757, "beta": 119.17}, "sites": [["Os", "4i", 0.1539, 0, 0.2006], ["Ge", "4i", 0.1441, 0, 0.5325], ["Ge", "4i", 0.399, 0, 0.1112]], "relaxed_in": "PBE", "starting_structure": "a calculated one from the Materials Project", "before_relaxation": {"space_group": "C2/m", "cell": {"a": 9.001, "b": 3.114, "c": 7.716, "beta": 119.21}, "sites": [["Os", "4i", 0.1547, 0, 0.2014], ["Ge", "4i", 0.1439, 0, 0.532], ["Ge", "4i", 0.3987, 0, 0.1086]]}}, "values": {"volume_Å3_per_atom": 16.07, "density_g_per_cm3": 11.56, "formation_energy_eV_per_atom": -0.07, "band_gap_eV": 0.0, "magnetic_order": "none"}, "notes_on_the_results": {"notes": ["Relaxed OsGe₂: space group C2/m, 6 atoms in the primitive cell, 16.07 Å³ per atom, 11.56 g/cm³", "Neighbours: Os has 8 Ge at 2.53 to 2.72 Å and 3 Os (1 at 3.00 and 2 at 3.13 Å). Ge1 has 3 Ge (1 at 2.42 and 2 at 2.71 Å) and 3 Os (2 at 2.53 and 1 at 2.62 Å). Ge2 has 5 Os (2 at 2.60, 1 at 2.64 and 2 at 2.72 Å) and 5 Ge (2 at 2.87, 1 at 3.07 and 2 at 3.13 Å).", "Formation energy: −0.070 eV per atom, from hcp Os (space group P6_3/mmc) and Ge (space group Fd-3m).", "Magnetism: no moments. No lower state came from starting with parallel spins.", "Band gap (PBE): none, as the valence and conduction bands overlap, by at least 0.15 eV. The density of states at the Fermi level, averaged over about 0.1 eV, is 0.13 per eV per atom."]}, "run_times": {"this_calculation": ["PBE single point, 5 runs (6 atoms): from 5 s (108 k-points, spin-polarised) to 12 s (1,080 k-points) on 4 vCPUs (AMD EPYC), summing to 37 s.", "PBE relaxation (6 atoms, 450 k-points, 7 steps): 14 s on 4 vCPUs (AMD EPYC).", "PBE single point with band energies, 2 runs (6 atoms, 525 k-points): 14 s (bands at 637 k-points) and 19 s (bands at 2,243 k-points) on 16 vCPUs.", "PBE single point with band energies, 2 runs (6 atoms, 525 k-points): 7 s (bands at 23 k-points) and 8 s (bands at 15 k-points) on 4 vCPUs (AMD EPYC).", "Together these used 13 vCPU-minutes."]}}